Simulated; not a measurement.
{"formula": "SrMgSnSe4", "space_group": "Fdd2", "property": "relaxed structure and ground state", "method": {"name": "optB86b-vdW", "program": "VASP 6.6.1", "in_general": "The crystal is relaxed with density functional theory in VASP, a plane-wave PAW code, using optB86b-vdW, a nonlocal van der Waals functional, with spin. DFT starts from a learned potential's guess (PET-MAD or PET-OMat) where that lies near the starting structure, and from the starting structure too where the guess goes far. A few collinear magnetic orders are tried wherever a moment survives, and the relaxation keeps the starting symmetry unless such an order lowers it. All this is at 0 K, for perfectly ordered crystals, without zero-point energy, spin–orbit coupling or a Hubbard U. VASP gives the energies, forces and stresses, and our own optimiser moves the atoms and the cell, with the stress corrected for the finite cutoff."}, "values": {"volume_Å3_per_atom": 28.66, "density_g_per_cm3": 4.52, "formation_energy_eV_per_atom": -1.123, "band_gap_eV": 1.76, "least_direct_gap_eV": 1.76, "magnetic_order": "none"}, "structure": {"cell": {"a": 21.758, "b": 21.941, "c": 13.448}, "sites": [["Sr", "8a", 0, 0, 0], ["Sr", "8a", 0, 0, 0.4957], ["Sr", "16b", 0.0019, 0.2473, 0.9975], ["Mg", "16b", 0.0729, 0.3744, 0.2828], ["Mg", "16b", 0.1127, 0.3764, 0.7498], ["Sn", "16b", 0.0694, 0.1253, 0.2067], ["Sn", "16b", 0.1151, 0.1246, 0.7471], ["Se", "16b", 0.0323, 0.1232, 0.88], ["Se", "16b", 0.0334, 0.3757, 0.611], ["Se", "16b", 0.035, 0.3742, 0.1021], ["Se", "16b", 0.0371, 0.1269, 0.3887], ["Se", "16b", 0.1233, 0.2159, 0.6278], ["Se", "16b", 0.1239, 0.0354, 0.6238], ["Se", "16b", 0.1242, 0.0335, 0.1279], ["Se", "16b", 0.1244, 0.2157, 0.1247]], "relaxed_in": "optB86b-vdW", "starting_structure": "a measured one from the Crystallography Open Database", "before_relaxation": {"space_group": "Fdd2", "cell": {"a": 21.76, "b": 21.858, "c": 13.406}, "sites": [["Sr", "8a", 0, 0, 0], ["Sr", "8a", 0, 0, 0.4958], ["Sr", "16b", 0.002, 0.2473, 0.9963], ["Mg", "16b", 0.0738, 0.3746, 0.2809], ["Mg", "16b", 0.1118, 0.3765, 0.7493], ["Sn", "16b", 0.0693, 0.1251, 0.2063], ["Sn", "16b", 0.1148, 0.1246, 0.7467], ["Se", "16b", 0.0317, 0.1232, 0.875], ["Se", "16b", 0.0323, 0.3758, 0.614], ["Se", "16b", 0.0377, 0.3743, 0.1014], ["Se", "16b", 0.0395, 0.1267, 0.3861], ["Se", "16b", 0.1225, 0.2146, 0.6289], ["Se", "16b", 0.1234, 0.037, 0.6249], ["Se", "16b", 0.1241, 0.0352, 0.1288], ["Se", "16b", 0.1236, 0.2144, 0.1262]]}}, "measured": ["Measured at an unlisted temperature: a = 21.760 Å, b = 21.858 Å and c = 13.406 Å (Assoud et al., Chemistry of Materials, 2004; COD 4000405). The relaxed volume is 0.7% larger. In the measured cell, the relaxed fractional coordinates put every atom within 0.07 Å of its measured place."], "notes_on_the_results": {"notes": ["Relaxed SrMgSnSe₄: space group Fdd2, 56 atoms in the primitive cell, 28.66 Å³ per atom, 4.52 g/cm³", "Neighbours: Sr1, Sr2 and Sr3 have 8 Se at 3.19 to 3.34 Å. Mg1 and Mg2 have 4 Se at 2.54 to 2.64 Å [MgSe₄, with angles of 97 to 127°]. Sn1 and Sn2 have 4 Se at 2.54 to 2.59 Å [SnSe₄, with angles of 101 to 122°]. Se1, Se2, Se3, Se4, Se5, Se6, Se7 and Se8 have 1 Sn at 2.54 to 2.59 Å, 1 Mg at 2.54 to 2.64 Å and 2 Sr at 3.19 to 3.34 Å. The shortest Mg–Sn distance is 3.31 Å.", "Formation energy: −1.123 eV per atom, from fcc Sr (space group Fm-3m), hcp Mg (space group P6_3/mmc), white Sn (space group I4_1/amd; optB86b-vdW puts this form 23 meV per atom lower than grey Sn) and trigonal Se (space group P3_121).", "Magnetism: no moments survive from a start with parallel spins.", "Band gap (optB86b-vdW): 1.76 eV, direct, at Γ."]}, "run_times": {"this_calculation": ["The learned potential PET-MAD, first guess at the structure, which DFT may not use (56 atoms): 12 s on 4 vCPUs (Intel Xeon).", "VASP, optB86b-vdW single point, 2 runs (56 atoms): 30 min (4 k-points, spin-polarised, light settings) and 33 min (16 k-points) on 32 vCPUs (Intel Xeon).", "The learned potential PET-OMat, finite-difference Hessian to precondition DFT's relaxation (56 atoms): 17 s on 4 vCPUs (AMD EPYC).", "VASP, optB86b-vdW relaxation (56 atoms, 4 k-points, 4 steps): 39 min on 32 vCPUs (Intel Xeon).", "VASP, optB86b-vdW single point with band energies (56 atoms, 2×2×2 k-mesh, bands at 16 k-points): 54 min on 32 vCPUs (AMD EPYC).", "Together these used 84 vCPU-hours."]}}